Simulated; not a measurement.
{"fragment": "SiH3Br", "formula": "SiH3Br", "face": "TiSi(210)", "about": "Part of a network of reactions for the thermal atomic layer deposition of TiSi on itself. The slab was cut from the crystal at rev-vdW-DF2's lattice (a = 6.520, b = 3.632, c = 4.994 Å), and is 8.2 Å thick, with its lowest 56% of atoms held and Si outermost. In rev-vdW-DF2 it had the lowest surface energy of 38 endings of 9 low-index faces that aren't polar, each in its smallest cell, at chemical potentials midway between those of the film's equilibria with its two neighbouring solids. In rev-vdW-DF2's tests of this slab with Cl, CO and an adatom, a finer k-mesh than the energies' moved an energy of adsorption by up to 0.005 eV (0.3%), a wider cell (where the site was the same) by 0.006 eV (0.4%), and more held layers by 0.03 eV (1.6%), where the percentages are of those energies' mean size.", "method": "Plane-wave PAW DFT. rev-vdW-DF2 made the structures and vibrations, from starts that learned potentials proposed, and r²SCAN+rVV10, optB88-vdW and RPBE are single points on those structures. optB88-vdW is close kin to rev-vdW-DF2, so their agreement shows little, and RPBE has no dispersion, so it binds large fragments too weakly. A star marks what is adsorbed. Each fragment is alone in its cell on a clean face, where a film that grows is crowded and rough. Energies are electronic, with no zero-point energy unless they say so. The slab is Ti32Si32, with its lowest 36 atoms held, in a cell of 0.97 nm² by 25 Å, with a dipole correction. Its k-mesh is 2×2 shifted for structures and 3×3 shifted for energies, which are extrapolated from a Gaussian smearing of 0.2 eV. Each energy had a search for lower electronic states. rev-vdW-DF2's also tested for a magnet, and the other methods have spin only where it found one. Free molecules and solids were relaxed in rev-vdW-DF2 too, in cells and meshes of their own, and each method has one cutoff for them and the slab. Atoms count as bonded within 1.22 times the sum of their covalent radii plus 0.1 Å, and hollows of different stacking aren't told apart. Wavenumbers are with the slab held still, so by the reduced mass the stretch of a bond to one of its atoms is too low, by up to about half where that atom is much the lighter.", "search": "The learned potential PET-MAD relaxed 40 starts, which were made by bringing the free molecule down onto the face, and as that could put its centre on the slab, 24 more that were docked. It then tried 16 changes to the lowest. Another learned potential relaxed 96 more starts. DFT relaxed 5 of the proposed structures.", "known_errors": ["Against 9 binding energies of H, O and small molecules on Ru, Rh and Ir, derived from measurements, the mean absolute error was 0.33 eV (29% of the mean size) in rev-vdW-DF2, 0.49 (43%) in r²SCAN+rVV10, 0.33 (29%) in optB88-vdW and 0.29 (25%) in RPBE. In rev-vdW-DF2, all of them were too strong. RPBE's error is mostly that of NH₃ and two alkanes, which it binds too weakly or not at all. In rev-vdW-DF2, 7 differences between them of over 0.2 eV (0.61 on average) were 25% off, and 100% had the right sign. So rev-vdW-DF2 missed our pass mark (0.2 eV and 25%, with differences under 50% off and 85% right in sign). Trends between faces are barely tested. No measured case had a halogen, a precursor or a large ligand, or was on Mo or a compound.", "A random 75 early fragments were searched again, about three times as hard and from another seed. In rev-vdW-DF2 that found a state over 0.1 eV lower (3% of a mean formation energy) in 6 of them, by at most 0.8 eV. The larger ones among them had had about 50 to 65 starts on PET-MAD, where later ones have 112."], "first_starts_that_became_something_else_on_PET-MAD": {"SiH3* + Br*": 5, "SiH2Br* + H*": 1}, "adsorption_energy_eV": {"reaction": "SiH3Br(g) → SiH3Br*", "rev-vdW-DF2": -1.61, "r²SCAN+rVV10": -1.63, "optB88-vdW": -1.5, "RPBE": -0.64, "range": "0.99 eV, 74% of their mean size (0.13 eV without RPBE)", "signs": "agree"}, "formation_energy_eV": {"reaction": "SiH4(g) + HBr(g) → SiH3Br* + H2(g)", "rev-vdW-DF2": -2.34, "r²SCAN+rVV10": -2.41, "optB88-vdW": -2.26, "RPBE": -1.32, "range": "1.09 eV, 52% of their mean size (0.15 eV without RPBE)", "signs": "agree"}, "desorption": {"about": "Whole, by detailed balance with an ideal gas, assuming that every collision sticks with no barrier, on 15 sites a nm². It may react sooner. The adsorbate's atoms vibrate harmonically on a rigid slab, with imaginary modes and those under 50 cm⁻¹ raised to that, which understates the entropy of what is loosely bound.", "°C": [200, 300, 400], "rev-vdW-DF2_zero_point_change_on_adsorbing_eV": -0.0, "free_energy_of_adsorption_at_10_Pa_eV": {"rev-vdW-DF2": [-0.35, -0.09, 0.16], "r²SCAN+rVV10": [-0.38, -0.12, 0.14], "optB88-vdW": [-0.24, 0.01, 0.27], "RPBE": [0.62, 0.88, 1.13]}, "log10_rate_constant_per_s": {"rev-vdW-DF2": [0.1, 3.0, 5.0], "r²SCAN+rVV10": [-0.1, 2.8, 4.8], "optB88-vdW": [1.3, 4.0, 5.8], "RPBE": [10.5, 11.6, 12.3], "range": [10.6, 8.8, 7.5], "range_without_RPBE": [1.4, 1.2, 1.0]}}, "in_rev-vdW-DF2": {"bonded": "Si to 1 Si and 2 Ti; H to 1 Ti (×2); Br to 1 Ti", "bonds_to_the_slab_Å": {"Si1–Ti(s)": [2.54, 2.68], "Si1–Si(s)": [2.67], "H2–Ti(s)": [1.83], "H4–Ti(s)": [1.93], "Br5–Ti(s)": [2.75]}, "own_bonds_Å": {"Si1–H2": 1.64, "Si1–H3": 1.49, "Si1–H4": 1.63, "Si1–Br5": 2.51}, "bader_charge_e": -0.72, "bader_charges_e": {"Si1": 1.72, "H2": -0.59, "H3": -0.63, "H4": -0.62, "Br5": -0.61}, "work_function_eV": {"clean": 4.59, "with_it": 4.76}, "d_band_centre_of_the_bonded_atoms_when_clean_eV": 1.03, "largest_move_of_a_slab_atom_Å": 0.2, "wavenumbers_cm-1": "60 76 109 183 210 283 479 557 644 721 1213 1327 1405 1453 2150", "poses_and_their_eV_above_it_on_the_structures_mesh": [["Si to 1 Si and 2 Ti; H to 1 Ti (×2); Br to 1 Ti", 0.0], ["Si to 1 Si and 2 Ti; H to 1 Ti (×2); Br to 1 Ti", 0.02], ["Si to 1 Si and 2 Ti; H to 1 Ti (×2)", 0.27], ["Si to 2 Si and 2 Ti; H to 1 Ti (×2)", 0.28], ["Si to 1 Si and 2 Ti; H to 1 Ti; Br to 2 Ti", 0.4]], "structure_Å": "Si1 0.00 0.00 1.47; H2 0.49 1.49 0.99; H3 0.70 -0.02 2.79; H4 -0.65 -1.49 1.50; Br5 -2.07 1.20 2.25; Ti(s) 0.44 1.07 -0.79; Ti(s) -0.19 -1.99 -0.31; Si(s) 2.06 -0.84 -0.01; Ti(s) -2.46 2.35 -0.22"}, "run_times": ["a search for a fragment's poses with the learned potential PET-MAD (69 atoms): 254 s on 16 vCPUs (Intel Xeon).", "relaxations with a learned potential, and not DFT (69 atoms): 14 s on one shared H100.", "rev-vdW-DF2 relaxation of a slab, 6 runs (64 to 69 atoms): 33 to 120 s each on 16 vCPUs (AMD EPYC, Intel Xeon).", "rev-vdW-DF2 single point on a slab, with a search for lower electronic states, 3 runs (64 to 69 atoms): 60 to 227 s each on 16 vCPUs (AMD EPYC, Intel Xeon).", "r²SCAN+rVV10 single point on a slab, with a search for lower electronic states, 2 runs (64 to 69 atoms): 322 to 346 s each on 16 vCPUs (Intel Xeon).", "optB88-vdW single point on a slab, with a search for lower electronic states, 2 runs (64 to 69 atoms): 50 to 72 s each on 16 vCPUs (Intel Xeon).", "RPBE single point on a slab, with a search for lower electronic states, 2 runs (64 to 69 atoms): 25 to 32 s each on 16 vCPUs (AMD EPYC, Intel Xeon).", "rev-vdW-DF2 force constants of an adsorbate by finite differences in the DFT code (69 atoms): 268 s on 16 vCPUs (AMD EPYC)."]}